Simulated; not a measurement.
{"formula": "Ba2RhZn2", "space_group": "C2/m", "property": "optical response and colour of a metal", "method": {"name": "r²SCAN", "program": "dft", "known_error": "In our tests on 21 metals, its reflectance near 633 nm missed the measured one by 4 percentage points in the median, but by 19 to 28 in copper, TiN and AuAl₂, and in an earlier test by 38 in VN."}, "notes": ["The spectrum is that of independent particles, without local fields or spin–orbit coupling. The free electrons' damping isn't calculated, but taken as 0.1 eV. The transitions between bands are smeared by 0.1 eV, and their lifetimes, which would smooth peaks and dips, are left out.", "A reflectance is a flat surface's at normal incidence, and the colour is that of its mirror reflection in daylight. They and ε are means over polarisations. The film is free-standing and has that mean ε, and the sunlight is AM1.5G. The sphere is far smaller than the wavelength, and a value for a range is a mean over photon energy.", "The lowest plasmon is taken as the first energy at which ε₁ rises through zero with an ε₂ under 2, or under 5 if that zero is sharp. The strongest peak of energy loss can lie far higher. Over 8 eV ε₁ often grazes zero, so the plasmon can be many eV wide, and another zero could have counted. Its energy hasn't been tested against measurement."], "values": {"unscreened_plasma_energy_of_free_electrons_eV": 2.64, "least_unscreened_plasma_energy_over_polarisations_eV": 2.42, "polarisation_of_plasmon_and_onset": "in the direction in which the crystal conducts best", "lowest_plasmon_eV": 8.93, "interband_onset_eV": null, "reflectance_percent": {"450 nm": 56, "550 nm": 55, "633 nm": 53, "650 nm": 53}, "permittivity_at_633_nm": {"ε1": -2.8, "ε2": 17}, "interband_ε2": {"0.5 eV": 48, "0.75 eV": 33, "1 eV": 25, "1.25 eV": 22, "1.5 eV": 20, "2 eV": 16, "3 eV": 7.3, "5 eV": 3.3}, "plasmonic_quality_−ε1/ε2_at_633_nm": 0.17, "colour_CIELAB": {"L*": 79, "a*": -1, "b*": -1, "C*": 1}, "sunlight_absorbed_by_an_opaque_piece_percent": 44, "daylight_through_a_10_nm_film_percent": 30, "width_of_hyperbolic_range_eV": 0.0, "absorption_of_a_small_sphere_in_water_um2_per_um3": {"400 to 700 nm": 22, "700 to 1350 nm": 7.1}, "mean_interband_ε2_from_800_to_2500_nm": 28}, "structure": {"cell": {"a": 12.24, "b": 4.309, "c": 12.25, "beta": 113.42}, "sites": [["Ba", "4i", 0.0898, 0, 0.3849], ["Ba", "4i", 0.2977, 0, 0.8718], ["Rh", "4i", 0.4303, 0, 0.187], ["Zn", "4i", 0.0345, 0, 0.9052], ["Zn", "4i", 0.3712, 0, 0.3577]], "relaxed_in": "r²SCAN", "starting_structure": "a calculated one from the Alexandria database"}, "ground_state": {"method": "r²SCAN", "program": "dft", "energy_above_hull_meV_per_atom": 50, "magnetic_order": "none"}, "notes_on_the_results": {"notes": ["The free electrons' plasma energy is 2.64 eV (3.0 along c, 2.5 perpendicular to the bc plane and 2.4 along b). The plasmon is given for light polarised in the direction in which the crystal conducts best. With the transitions between bands, the lowest plasmon lies at 8.93 eV, where that polarisation's ε₁ rises through zero and ε₂, with the free electrons' part, is 1.3.", "For light polarised in the direction in which the crystal conducts best, the ε₂ of the transitions between bands is already over 1 at 0.3 eV, the lowest energy that is looked at, so no onset is given. A clear window, in which it stays under 1 just above the plasmon, is looked for only where the plasmon lies under 5 eV.", "At 633 nm, by axis, ε is −5.1 + 21i along b, −4.5 + 16i at 12° from c and 1.1 + 13i at 36° from a. Depending on the polarisation, the reflectance runs from 44 to 59%, a contrast of 15 points.", "Between 0.5 and 5 eV, a small sphere of it in water absorbs with its most prominent peak at 4.28 eV, where its cross-section for each volume is 104 μm² per μm³ and ε is −2.5 + 2.7i for the polarisation that absorbs most. The sphere's plasmon needs ε₁ near −3.5 and a small ε₂.", "From 4.07 eV to 5.91 eV, ε₁ is negative for one polarisation and positive for another, and that is the widest of several such stretches. But to count as hyperbolic it has to be larger in size than ε₂ in both, and no such range is 0.05 eV wide. Within that stretch it comes nearest at 4.85 eV, where ε is −0.90 + 2.3i at 10° from c and 1.5 + 3.8i nearly perpendicular to the bc plane."]}, "run_times": {"this_property": ["r²SCAN single point with independent-particle optics (10 atoms, 240 k-points, 173 bands, k·p interpolation between the k-points): 62 s on 16 vCPUs (AMD EPYC)."]}}